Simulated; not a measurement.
{"formula": "Sr5Au2", "space_group": "C2/c", "property": "relaxed structure and formation energy", "method": {"name": "r²SCAN", "program": "dft", "known_error": "On alloys and other crystals with few anions or none in our tests, it missed measured formation enthalpies by 0.05 eV per atom and volumes by 1.5% on average. Its competing phases and elements may have used any of our builds. Put on one zero, their energies agreed within 0.13 meV per atom in nine of ten, but about one magnetic run in fifty ended in another state."}, "notes": ["A learned potential took the relaxation's first steps, and DFT finished it. No distortion of lower symmetry was looked for, except any that an order of spins or orbitals brings, so the crystal may be unstable against one.", "The values with spin–orbit coupling rest on a further run, with no atom moved. All the others leave it out.", "The hull is built from a list of measured and predicted phases of these elements, in the same method. Most of those were relaxed by a learned potential and then loosely by DFT, which in a few left the potential's cell as it was.", "In our tests the cohesive energies of 22 transition metals missed by 0.4 eV per atom on average, and a compound carries its elements' errors in proportion.", "The states at the Fermi level are averaged over about 0.1 eV.", "A label such as Sr1 counts that element's sites, in the structure's order.", "The formation energy is relative to fcc Sr (ferromagnetic in r²SCAN, unlike the real metal; the moments lower that metal by about 8 meV per Sr atom) and fcc Au.", "Our list of phases has no other structure of this formula, so none was compared."], "caution": "Some of these results are doubtful; see the notes after them.", "values": {"formation_energy_eV_per_atom": -0.514, "energy_above_hull_meV_per_atom": 0, "cohesive_energy_eV_per_atom": 2.77, "band_gap_eV": 0.0, "states_at_fermi_level_per_eV_per_atom": 0.82, "unenhanced_sommerfeld_coefficient_mJ_per_K2_per_mol_of_atoms": 1.93, "density_g_per_cm3": 5.03, "volume_Å3_per_atom": 39.27, "magnetic_order": "none", "formation_energy_with_spin_orbit_eV_per_atom": -0.519, "band_gap_with_spin_orbit_eV": 0.0, "states_at_fermi_level_with_spin_orbit_per_eV_per_atom": 0.86, "dimensions_of_bonding": 3, "is_polar": false, "nearest_neighbours_Å": {"Sr–Au": 3.16}, "neighbours": {"Sr1": "4 Au (2 at 3.31 and 2 at 3.34 Å) and 8 Sr at 3.89 to 4.23 Å", "Sr2": "3 Au (1 at 3.16, 1 at 3.18 and 1 at 4.05 Å, the nearest two 141° apart) and 11 Sr at 4.07 to 4.42 Å", "Sr3": "3 Au (1 at 3.21, 1 at 3.26 and 1 at 3.55 Å) and 9 Sr at 3.89 to 4.36 Å", "Au": "8 Sr (7 at 3.16 to 3.55 and 1 at 4.05 Å)"}, "lowest_mixture_of_other_formulas": [{"formula": "Sr7Au3", "space_group": "Pnma", "share_of_atoms": 0.952, "formation_energy_eV_per_atom": -0.539, "structure_is_by_analogy": true}, {"formula": "Sr", "share_of_atoms": 0.048}], "energy_above_that_mixture_meV_per_atom": 0}, "structure": {"cell": {"a": 18.3, "b": 7.403, "c": 8.189, "beta": 97.64}, "sites": [["Sr", "4e", 0, 0.0697, 0.25], ["Sr", "8f", 0.0937, 0.4067, 0.9156], ["Sr", "8f", 0.2144, 0.0793, 0.3158], ["Au", "8f", 0.112, 0.2052, 0.5837]], "relaxed_in": "r²SCAN", "before_relaxation": {"source": "a calculated one, made by putting other elements into a structure from the Materials Project or the Crystallography Open Database and relaxing it with the learned potential PET-OMat", "space_group": "C2/c", "cell": {"a": 18.252, "b": 7.433, "c": 8.306, "beta": 97.63}, "sites": [["Sr", "4e", 0, 0.0732, 0.25], ["Sr", "8f", 0.0935, 0.4076, 0.9148], ["Sr", "8f", 0.2156, 0.0813, 0.3159], ["Au", "8f", 0.1117, 0.2048, 0.5837]]}}, "notes_on_the_results": {"notes": ["In a separate calculation of its elastic constants at 0 K, a strain lowered the structure's energy, so it came out mechanically unstable. These values are for it undistorted.", "The Sr₇Au₃ in the mixture lies 2 meV per atom below a measured form, which is in space group P6_3mc (COD 1510514).", "The relaxed crystal is itself among the listed phases, one built by analogy.", "No lower state came from starting with parallel or opposed spins."]}, "run_times": {"relaxation_and_ground_state": ["The learned potential PET-MAD, first guess at the structure, which DFT may not use (14 atoms): 12 s on 4 vCPUs (AMD EPYC).", "r²SCAN single point (14 atoms, 18 k-points, spin-polarised): 61 s on 4 vCPUs (AMD EPYC).", "r²SCAN single point, 10 runs (14 atoms, 75 k-points, light settings): from 11 s to 2.7 min (spin-polarised) on 16 vCPUs, summing to 9.0 min.", "r²SCAN relaxation, 2 runs (14 atoms): 22 s (192 k-points, 2 steps) and 25 s (72 k-points, 6 steps) on 16 vCPUs (AMD EPYC).", "r²SCAN single point with band energies (14 atoms, 100 k-points, bands at 129 k-points): 25 s on 16 vCPUs (AMD EPYC).", "r²SCAN single point with density of states (14 atoms, 36 k-points, 288-point k-mesh for the density of states): 21 s on 16 vCPUs (AMD EPYC).", "r²SCAN+SOC single point with density of states (14 atoms, 36 k-points, 288-point k-mesh for the density of states): 72 s on 16 vCPUs (AMD EPYC).", "Together these used 3.2 vCPU-hours."]}}